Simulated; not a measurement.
{"formula": "Li2PaNpS4", "space_group": "P2/m", "property": "relaxed structure and formation energy", "method": {"name": "r²SCAN", "program": "dft", "known_error": "On compounds of Pa to Cm in our tests, with or without rVV10, it missed over 50 measured formation enthalpies by 0.07 to 0.08 eV per atom and 147 volumes by 2.2% on average."}, "notes": ["A learned potential took the relaxation's first steps, and DFT finished it. No distortion of lower symmetry was looked for, except any that an order of spins or orbitals brings, so the crystal may be unstable against one.", "The values with spin–orbit coupling rest on a further run, with no atom moved and the spins started along c. All the others leave it out. With Pa to Cm we haven't tested the coupling's effect on the formation energy against measurement, and it can differ much between functionals and between programs.", "The hull is built from a list of measured and predicted phases of these elements, in the same method. Most of those were relaxed by a learned potential and then loosely by DFT, which in a few left the potential's cell as it was.", "In our tests the cohesive energies of Th to Cm missed by up to 1 eV per atom.", "The states at the Fermi level are averaged over about 0.1 eV.", "A label such as Li1 counts that element's sites, in the structure's order.", "The formation energy is relative to bcc Li, tetragonal Pa, α-Np and orthorhombic S₈.", "Our list of phases has no other structure of this formula, so none was compared.", "Few compounds of Pa have been made, so a missing competing phase is likelier than usual.", "A partly filled 5f shell has several states in r²SCAN, and a calculation can end in one that is up to 0.1 eV per atom above the lowest, with another gap and another ranking of the magnetic orders.", "The moments on protactinium and neptunium are the spins alone, without the orbital moment, which opposes the spin and is usually as large or larger. The real moments on protactinium and neptunium, and their order, may be quite different, or they may vanish.", "Protactinium and neptunium have no stable isotopes, so this crystal is radioactive.", "r²SCAN puts the filled 5f levels of protactinium and neptunium too high and the empty ones too low, which can close a gap.", "r²SCAN can give a metal moments that are too large, or that the real one lacks, and can choose the wrong order."], "values": {"formation_energy_eV_per_atom": -1.79, "energy_above_hull_meV_per_atom": 52, "cohesive_energy_eV_per_atom": 5.0, "band_gap_eV": 0.0, "states_at_fermi_level_per_eV_per_atom": 0.36, "unenhanced_sommerfeld_coefficient_mJ_per_K2_per_mol_of_atoms": 0.84, "density_g_per_cm3": 6.03, "volume_Å3_per_atom": 21.02, "magnetic_order": "antiferromagnetic", "kind_of_order_is_decided_in_this_method": true, "net_moment_μB_per_formula_unit": 0.0, "formation_energy_with_spin_orbit_eV_per_atom": -1.768, "band_gap_with_spin_orbit_eV": 0.0, "states_at_fermi_level_with_spin_orbit_per_eV_per_atom": 0.37, "dimensions_of_bonding": 3, "is_polar": false, "nearest_neighbours_Å": {"Li–S": 2.71, "Pa–S": 2.75, "Np–S": 2.81}, "neighbours": {"Li1": "6 S (4 at 2.71 and 2 at 2.72 Å) [LiS₆ octahedron]", "Li2": "6 S (4 at 2.74 and 2 at 2.78 Å) [LiS₆ octahedron, angles 87 to 93°]", "Pa": "6 S (2 at 2.75 and 4 at 2.78 Å) [PaS₆ octahedron]", "Np": "6 S at 2.81 Å [NpS₆ octahedron]", "S1": "3 Li (1 at 2.72 and 2 at 2.74 Å), 2 Pa at 2.78 Å and 1 Np at 2.81 Å", "S2": "3 Li (2 at 2.71 and 1 at 2.78 Å), 1 Pa at 2.75 Å and 2 Np at 2.81 Å"}, "shortest_distances_of_other_pairs_Å": {"Li–Pa": 3.87, "Li–Np": 3.87, "Li–Li": 3.9, "Pa–Pa": 3.9, "Np–Np": 3.9, "Pa–Np": 3.94}, "lowest_mixture_of_other_formulas": [{"formula": "Li2S", "space_group": "Fm-3m", "share_of_atoms": 0.375, "formation_energy_eV_per_atom": -1.511, "structure_is_from": "the Materials Project"}, {"formula": "Np2S3", "space_group": "Pnma", "share_of_atoms": 0.312, "formation_energy_eV_per_atom": -2.181, "structure_is_from": "the Materials Project"}, {"formula": "Pa2S3", "space_group": "Pnma", "share_of_atoms": 0.312, "formation_energy_eV_per_atom": -1.901, "structure_is_by_analogy": true}], "energy_above_that_mixture_meV_per_atom": 52}, "structure": {"cell": {"a": 6.683, "b": 3.902, "c": 6.845, "beta": 109.63}, "sites": [["Li", "1a", 0, 0, 0], ["Li", "1f", 0, 0.5, 0.5], ["Pa", "1e", 0.5, 0.5, 0], ["Np", "1g", 0.5, 0, 0.5], ["S", "2m", 0.2415, 0, 0.7504], ["S", "2n", 0.2419, 0.5, 0.2393]], "relaxed_in": "r²SCAN", "before_relaxation": {"source": "a calculated one from the Alexandria database", "space_group": "P2/m", "cell": {"a": 6.643, "b": 3.888, "c": 6.727, "beta": 109.62}, "sites": [["Li", "1a", 0, 0, 0], ["Li", "1f", 0, 0.5, 0.5], ["Pa", "1e", 0.5, 0.5, 0], ["Np", "1g", 0.5, 0, 0.5], ["S", "2m", 0.2401, 0, 0.75], ["S", "2n", 0.2441, 0.5, 0.2447]]}}, "notes_on_the_results": {"notes": ["Through its 6 S, Li1 shares edges with 6 Li, 4 Pa and 2 Np, and corners with 6 Np. Through its 6 S, Li2 shares edges with 6 Li, 2 Pa and 4 Np, and corners with 6 Pa. Through its 6 S, Pa shares edges with 6 Li, 2 Pa and 4 Np, and corners with 6 Li. Through its 6 S, Np shares edges with 6 Li, 4 Pa and 2 Np, and corners with 6 Li."]}, "run_times": {"relaxation_and_ground_state": ["The learned potential PET-OMat, first guess at the structure, which DFT may not use (8 atoms): 7 s on 4 vCPUs (Intel Xeon).", "r²SCAN single point, 5 runs (8 atoms, spin-polarised): from 43 s (54 k-points) to 2.9 min (200 k-points, light settings) on 4 vCPUs (Intel Xeon), summing to 9.8 min.", "r²SCAN single point, 14 runs (spin-polarised): from 12 s (8 atoms, 224 k-points, light settings) to 2.1 min (8 atoms, 540 k-points) on 16 vCPUs, summing to 11 min.", "r²SCAN relaxation (8 atoms, 240 k-points, spin-polarised, 7 steps): 3.4 min on 16 vCPUs (Intel Xeon).", "r²SCAN single point with band energies (16 atoms, 280 k-points, bands at 188 k-points, spin-polarised): 50 s on 16 vCPUs (AMD EPYC).", "r²SCAN single point with density of states (16 atoms, 70 k-points, 560-point k-mesh for the density of states, spin-polarised): 64 s on 16 vCPUs (Intel Xeon).", "r²SCAN+SOC single point with density of states (16 atoms, 70 k-points, 560-point k-mesh for the density of states): 13 min on 16 vCPUs (Intel Xeon).", "Together these used 8.4 vCPU-hours."]}}